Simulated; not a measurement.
{"formula": "LaMg2", "space_group": "Fd-3m", "property": "electron–phonon coupling and superconductivity", "method": {"name": "Harmonic phonons and their coupling to the electrons by linear response in r²SCAN, without spin–orbit coupling, and then the isotropic Eliashberg equations, with an assumed μ* of 0.13, the conventional value (arXiv:cond-mat/9604124), which we take at the phonons' root mean square energy", "program": "dft", "known_error": "In our tests on 39 superconductors it gave 0.3 to 5.5 times the measured transition temperature, and typically 1.3 times, on 20 its λ was typically 1.5 times the value inferred from experiment, and a few metals that hardly superconduct, or don't, got transitions of up to 12 K."}, "notes": ["The mesh of phonons stands for a supercell 12 Å wide. The electrons' smearing of 0.4 eV, with which the phonons were calculated, can hide a weak charge-density wave. For the sums over the Fermi surface, the phonons and their coupling were interpolated onto a much denser mesh.", "Our own script gets the gap at 0 K, which is Δ and not 2Δ, from the isotropic transition by Mitrović's fit, the coherence length from that gap, and the penetration depth from λ and the plasma energy, as means over directions for a crystal without defects."], "structure": {"origin_choice": 2, "cell": {"a": 8.793}, "sites": [["La", "8a", 0.125, 0.125, 0.125], ["Mg", "16d", 0.5, 0.5, 0.5]], "relaxed_in": "r²SCAN", "starting_structure": "a measured one from the Crystallography Open Database"}, "values": {"electron_phonon_coupling_lambda": 0.55, "lambda_by_the_element_that_moves": {"La": 0.43, "Mg": 0.12}, "three_lowest_branches_share_of_lambda_percent": 49, "most_strongly_coupled_share_of_the_zone_that_gives_half_of_lambda_percent": 42, "superconducting_temperature_K": 0.97, "superconducting_temperature_at_other_mu_star_K": {"0.10": 1.5, "0.16": 0.57}, "superconducting_temperature_anisotropic_K": 1.0, "superconducting_temperature_by_mcmillans_formula_K": 1.1, "superconducting_temperature_by_allen_and_dynes_formula_K": 1.1, "superconducting_gap_meV": 0.15, "gap_spread_percent": 30, "london_penetration_depth_nm": 72, "coherence_length_nm": 380, "sommerfeld_coefficient_with_phonon_enhancement_mJ_per_K2_per_mol_of_formula_units": 8.0, "states_of_both_spins_at_fermi_level_per_eV_per_atom": 0.73, "plasma_energy_eV": 3.4, "root_mean_square_fermi_speed_1e6_m_per_s": 0.42, "coupling_weighted_logarithmic_mean_phonon_energy_meV": 8.6, "coupling_weighted_root_mean_square_phonon_energy_meV": 12, "lambda_times_mean_square_phonon_energy_meV2": 80, "phonon_energy_below_which_half_of_lambda_lies_meV": 7.3, "highest_phonon_energy_meV": 37}, "measured": ["Measured: Sommerfeld coefficient 4.23 mJ/(K²·mol of atoms).", "Measured: superconducting temperature 1.05 K (C15)."], "ground_state": {"method": "r²SCAN", "program": "dft", "energy_above_hull_meV_per_atom": 0, "magnetic_order": "none"}, "notes_on_the_results": {"notes": ["The anisotropic transition temperature is from equations that let the gap vary over the Fermi surface, and follow the density of states away from the Fermi level. At a quarter of that temperature, the middle 90% of the states at the Fermi level have gaps of 0.13 to 0.17 meV, a spread of 30% of their mean.", "With an eighth of the points on the mesh for the Fermi surface, λ comes out 2% lower, and the transition within 0.1 K. The density of states on the mesh for the Fermi surface is 4% below the converged one, so λ is probably about as much too low. The figure that is given for the states at the Fermi level is the converged one, and not the mesh's. The phonons' own mesh wasn't refined."]}, "run_times": {"this_property": ["r²SCAN single point, 2 runs (6 atoms): 5 s (4×4×4 k-mesh) and 8 s (8×8×8 k-mesh) on 4 vCPUs (AMD EPYC).", "r²SCAN relaxation (6 atoms, 6×6×6 k-mesh, 2 steps): 7 s on 4 vCPUs (AMD EPYC).", "r²SCAN DFPT electron–phonon coupling with its ground state, Boltzmann resistivity and Eliashberg equations (6 atoms, 6×6×6 k-mesh, 2×2×2 q-mesh, 16×16×16 fine k- and q-mesh): 14 min on 16 vCPUs (AMD EPYC).", "Together these used 3.8 vCPU-hours."]}}